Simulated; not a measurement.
{"formula": "Sr3InRhO6", "space_group": "R-3c", "property": "point defect", "of": {"defect": "Ce on Sr's site"}, "method": {"name": "HSE06 supercell at one k-point, with the atoms held where r²SCAN left them after a search in PBEsol, and corrected for its size", "program": "VASP 6.6.1, with our DFT code for the band gap and the permittivities, and pydefect 0.10.1 for the correction", "known_error": "Levels of a 4f shell weren't checked against measurement, but in r²SCAN Eu's lay 1.1 and 2.9 eV nearer the valence band, in two crystals, than an empirical model of spectra puts them."}, "notes": ["Charges from +2 to 0 were calculated, in a supercell of 66 atoms whose images lie 9.6 Å apart. There, at one mean-value k-point, away from Γ, VASP relaxed eleven defect structures with PBEsol, and then, with r²SCAN, the best at each charge that the defect held. A relaxation stops, often at its first step in the second functional, once it is predicted to gain under 4 meV more in the first or 8 meV in the second, and that gain is counted. One that runs out of steps may have up to 50 meV left. The size correction (after Kumagai and Oba) uses a static permittivity of 12.1 to 13.8 by axis.", "Each charge's spin was chosen at a k-point that splits degenerate levels, and in PBEsol unless another came close there, so a higher one may be the true one. Only the nearest neighbours are listed, so longer bonds may be left out.", "In such a compound of Rh, HSE06's gap may be too wide as well as too narrow, and the levels' depths err with it.", "The remaining notes are on the crystal's structure and ground state.", "The gap of an oxide of Zn, Cd, In or tetravalent Sn in r²SCAN is often half the real one."], "structure": {"cell": {"a": 9.631, "c": 11.425}, "sites": [["Sr", "18e", 0.3694, 0, 0.25], ["In", "6a", 0, 0, 0.25], ["Rh", "6b", 0, 0, 0], ["O", "36f", 0.0206, 0.1748, 0.385]], "relaxed_in": "r²SCAN", "starting_structure": "a calculated one from the Materials Project"}, "values": {"host_band_gap_eV": 3.32, "stable_charges": [2, 1, 0], "further_charges_may_be_stable": true, "transition_levels": [{"charges": "+2/+1", "above_valence_band_eV": 0.49, "below_conduction_band_eV": 2.83}, {"charges": "+1/0", "above_valence_band_eV": 2.79, "below_conduction_band_eV": 0.53}]}, "ground_state": {"method": "r²SCAN", "program": "our DFT code", "energy_above_hull_meV_per_atom": 0, "magnetic_order": "none"}, "notes_on_the_results": {"notes": ["VASP then ran HSE06 on three of the defect's structures and on the perfect cell, with the atoms held. Those are the states that were stable in r²SCAN or might become so, with any other spin that lay lowest in PBEsol but that neither of the two could hold, and the hybrid hasn't tested any other charge. The valence-band top is the perfect cell's highest level, moved by r²SCAN's step from its k-point to the true top, and the gap of 3.3 eV is HSE06's by our DFT code.", "As the Fermi level rises through the gap, the defect's charge goes from +2 to +1, then 0. (+2/+1) lies 0.49 eV above the valence-band top and 2.83 eV below the conduction-band bottom. (+1/0) lies 2.79 eV above the valence-band top and 0.53 eV below the conduction-band bottom. No negative state was found to be stable in the gap.", "Counting from the valence-band top, the study from r²SCAN's energies, in the same gap, has (+2/+1) at 1.32 eV; (+1/0) at 2.81 eV.", "At a charge of +2, it has 8 O at 2.35 to 2.59 Å, where Sr had 8 O at 2.51 to 2.69 Å. At a charge of +1, with one unpaired electron and 98% of the atoms' spin on one Ce, it has 8 O at 2.41 to 2.64 Å, where Sr had 8 O at 2.51 to 2.69 Å. At a charge of 0, with two unpaired electrons and 89% of the atoms' spin on one Ce and one Rh, it has 8 O at 2.23 to 2.69 Å, where Sr had 8 O at 2.51 to 2.69 Å.", "Where Ce has a partly filled d or f shell, its levels are less sure, since its structures and spins come from semilocal functionals, and a hybrid too can misplace such a shell. Spin–orbit coupling is left out, though it is strong in the f shell of Ce. No run was made at a negative charge, since the search stops where PBEsol shows no level of the defect's own for more electrons, so such a state isn't ruled out."]}, "run_times": {"this_property": ["Our DFT code, r²SCAN single point (22 atoms, 32 k-points): 10 s on 4 vCPUs (AMD EPYC).", "Our DFT code, HSE06 single point (22 atoms, 32 k-points): 38 s on 16 vCPUs (AMD EPYC).", "Our DFT code, r²SCAN single point with band energies (22 atoms, 54 k-points, bands at 4 k-points): 15 s on 4 vCPUs (AMD EPYC).", "Our DFT code, r²SCAN DFPT Γ-point phonons, permittivity and Born charges with their ground state (22 atoms, 54 k-points, further k-points of its own for the field's response): 60 s on 16 vCPUs (AMD EPYC).", "pydefect, finite-size charge corrections, 9 runs: 2 to 3 s each on 4 vCPUs (AMD EPYC), summing to 22 s.", "Its runs, timed or not, include those on the perfect crystal, and the semilocal search for the defect's structures."]}}